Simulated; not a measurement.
{"material": "amorphous SiO₂/largely crystalline HfO₂ with an oxide layer of 50% Rb and 50% Tb", "family": "dipole layers between amorphous silica and largely crystalline hafnia", "design": {"dopant": "Rb", "codopant": "Tb", "share": 50}, "added_cations_1e14_per_cm2": {"Rb": 3.63, "Tb": 3.63}, "method": "Learned potentials made this structure. NEP89 quenched the two films, and PET-MAD relaxed them, and then, with every mass set to 25 u, melted the middle of the stack at 5000 K, held it at 3200 K for 4.5 ps, cooled it to 1400 K in 9 ps and then to 100 K, and relaxed it. r²SCAN in our DFT code at 500 eV (PAW, Γ point, dipole correction) then relaxed it for up to 12 steps, towards 0.12 eV/Å. Atoms tagged 0 stayed where the potentials put them, and those tagged 2 moved as one body. The undoped stacks' and crystalline oxides' values were calculated beforehand in our DFT code, with the same PAW files. A threshold shift is the vacuum step of a blank, which is the same stack with a layer of HfO₂, less this stack's. The learned potential is poor for open 4f shells, so it melted Y in place of Tb, and only the DFT relaxation tells the two apart. There Tb is trivalent, with its 4f electrons held in the core, so their levels are left out of the gap.", "check_against_measurements": "This method missed its check: for six elements, differences between mean shifts were 0.32 V off, where 0.25 was allowed and predicting no change gives 0.44. That supports a large change's direction, and not its size. The other quantities are unchecked. No measured shift was compared for Rb. No measured shift was compared for Tb.", "limits": "There is no silicon channel, gate metal or fixed charge, and the layer was put at the interface by hand. The potentials have no explicit long-range electrostatics. PET-MAD's energies favour large dipoles more than r²SCAN's do, so it probably exaggerates differences between layers. The slab's free faces can set its gap. The melt's height is fixed by an assumed volume for each oxide, which the added thickness mostly repeats.", "note": "This is one small glass. Its step scatters from glass to glass by 0.6 to 1.2 V, depending on the layer, so only the mean of many is a prediction. A state's shares are as our DFT code divides it among the atoms, and another division would give other shares.", "caution": "Some of these results are doubtful; see the notes after them.", "zero_of_the_shifts": "The blank only adds HfO₂ to HfO₂, which should shift nothing, yet its vacuum step lies 0.26 ± 0.05 V from that of the stack with no layer, for an unknown cause. So the zero of these shifts is unsure by about that much, and those from the blank were mostly more negative than the measured ones.", "threshold_shift_of_all_cells_V": {"mean": -1.155, "standard_error": 0.095, "cells": 125, "mean_from_the_stack_with_no_layer": -0.887}, "r2SCAN": {"vacuum_step_hafnia_less_silica_eV": -0.895, "slab_gap_eV": 4.23, "highest_filled_state_shares": {"Si": 0.01, "O": 0.95, "Hf": 0.01, "Tb": 0.02, "Rb": 0.01}, "lowest_empty_state_shares": {"Si": 0.06, "O": 0.56, "Hf": 0.05, "Tb": 0.15, "Rb": 0.18}, "threshold_shift_V": -0.649, "largest_force_left_eV_per_angstrom": 0.115, "dopants": {"Rb": {"effective_coordination_number": 5.28, "oxygen_bond_angstrom": 2.916, "share_of_its_oxygens_on_Si": 0.67, "share_of_its_oxygens_on_Hf": 0.33}, "Tb": {"effective_coordination_number": 5.58, "oxygen_bond_angstrom": 2.304, "share_of_its_oxygens_on_Si": 0.35, "share_of_its_oxygens_on_Hf": 0.65}}, "Si_O_Si_bridges": 44, "oxygens_on_one_Si": 8, "O_O_bonds": 0}, "structure_from_the_learned_potentials": {"cell_angstrom": [10.5, 10.5, 29.0], "elements": "Si O Si Si Si O O O O Si O O Si O O O O O Si O O Si O O Si Si O Si O Si O O O O Si O O Si O Si O O O Si Si O Si Si Si O Si O O O Si O O O O O O O O Si O O O O O Si O O Hf O Hf O O O O O O Hf O O O Hf Hf O Hf O O Hf Hf Hf O O Hf O Hf O O Hf Hf Hf O Hf O O O Hf O O Hf Hf Hf O O O O O O Hf O O Hf O O O O O O O O O O Hf O O Hf Hf O O O O O O Tb Tb Rb O O O O Tb Tb Rb O O Rb Rb", "tags": "0000100111000100000111001101100111011011100001101100001110011011110010002212121222122121222221112111211221222211221221211221112222211111121111111111111111111111", "positions_angstrom": [[8.664, 9.329, 6.211], [10.185, 8.838, 6.15], [7.684, 6.596, 6.064], [7.259, 2.282, 8.49], [8.393, 9.167, 11.272], [2.057, 10.131, 6.132], [5.978, 1.662, 7.696], [1.132, 5.738, 15.972], [5.282, 1.468, 11.261], [2.059, 1.927, 9.124], [9.453, 3.037, 5.217], [3.985, 9.291, 7.607], [4.941, 5.082, 6.237], [4.657, 3.667, 9.833], [10.035, 4.465, 7.466], [1.264, 8.725, 8.196], [8.048, 9.364, 7.731], [1.68, 3.224, 8.264], [7.469, 8.053, 8.531], [2.785, 2.195, 10.583], [3.311, 7.766, 9.652], [4.28, 2.72, 11.052], [6.226, 5.941, 5.721], [8.746, 0.332, 5.601], [5.701, 4.78, 9.223], [10.297, 6.573, 16.12], [8.416, 2.32, 7.375], [0.594, 0.322, 10.95], [1.647, 4.96, 12.138], [5.539, 1.998, 6.151], [4.389, 0.881, 5.88], [8.061, 8.166, 10.037], [9.802, 6.036, 12.223], [7.314, 1.204, 9.717], [3.386, 0.126, 6.922], [0.674, 1.228, 9.591], [0.309, 4.868, 9.891], [2.026, 5.938, 6.085], [1.711, 9.635, 10.676], [6.152, 0.332, 10.528], [7.04, 3.808, 8.955], [6.88, 1.986, 5.228], [7.811, 8.13, 5.463], [4.512, 8.522, 8.909], [0.859, 4.606, 8.38], [0.874, 1.131, 12.306], [7.673, 5.246, 15.22], [1.22, 8.806, 6.574], [0.607, 5.755, 11.236], [6.045, 5.854, 10.302], [9.922, 4.499, 5.838], [8.8, 5.603, 5.442], [1.813, 5.718, 7.686], [5.887, 7.891, 8.39], [9.147, 7.015, 13.368], [4.101, 3.41, 12.48], [7.064, 10.03, 11.609], [4.932, 5.23, 7.841], [3.539, 5.602, 5.619], [1.001, 7.2, 10.58], [8.624, 1.61, 19.75], [0.9, 5.006, 5.321], [5.125, 9.746, 9.889], [1.752, 8.333, 9.705], [9.641, 10.114, 10.933], [8.77, 8.392, 12.639], [4.967, 3.49, 5.927], [1.839, 7.519, 5.832], [4.102, 1.513, 15.075], [8.409, 1.913, 5.804], [7.998, 6.759, 7.679], [3.024, 1.074, 8.165], [6.074, 5.146, 22.257], [7.185, 3.396, 21.966], [4.366, 10.383, 19.762], [9.907, 10.393, 21.769], [0.592, 10.431, 18.016], [7.516, 1.647, 23.78], [5.72, 10.447, 18.323], [4.707, 1.643, 23.732], [9.906, 3.389, 21.765], [3.409, 10.393, 23.355], [2.82, 6.846, 18.07], [1.937, 10.392, 21.963], [7.187, 10.398, 21.967], [2.0, 8.713, 18.031], [0.822, 1.643, 22.246], [5.652, 3.413, 18.03], [0.824, 8.643, 22.248], [2.265, 8.644, 23.778], [2.264, 1.646, 23.772], [8.661, 3.393, 23.353], [0.824, 5.142, 22.247], [9.852, 3.309, 19.544], [0.532, 3.065, 17.888], [8.06, 6.721, 18.52], [6.074, 8.647, 22.255], [3.11, 3.007, 17.851], [9.788, 7.086, 19.564], [8.217, 3.678, 18.41], [4.658, 10.396, 21.772], [4.042, 6.762, 19.755], [2.045, 4.052, 16.426], [8.661, 10.395, 23.355], [7.518, 5.144, 23.783], [1.85, 1.551, 18.534], [9.959, 1.644, 23.725], [4.708, 5.144, 23.731], [1.936, 6.893, 21.965], [6.071, 1.646, 22.256], [8.55, 8.682, 19.916], [7.406, 3.781, 14.643], [3.41, 6.892, 23.357], [3.407, 3.393, 23.356], [9.646, 10.348, 19.538], [9.904, 6.892, 21.765], [4.708, 8.643, 23.728], [5.884, 5.012, 20.134], [2.264, 5.143, 23.777], [3.753, 4.804, 15.713], [3.152, 0.041, 17.986], [8.664, 6.893, 23.356], [7.518, 8.649, 23.782], [0.585, 1.635, 20.121], [4.331, 3.374, 19.644], [6.021, 8.529, 16.536], [4.656, 6.894, 21.772], [9.959, 5.141, 23.722], [4.656, 3.393, 21.773], [1.936, 3.395, 21.96], [9.96, 8.638, 23.724], [5.431, 6.765, 18.332], [0.613, 8.588, 19.943], [5.785, 8.689, 20.126], [3.206, 8.694, 19.736], [6.937, 8.637, 18.422], [0.003, 5.202, 19.964], [7.186, 6.897, 21.972], [7.015, 1.627, 18.421], [6.808, 5.143, 18.34], [8.187, 10.308, 18.06], [5.8, 1.71, 20.112], [3.234, 4.983, 19.958], [6.43, 5.508, 16.244], [10.072, 7.407, 14.674], [7.806, 6.283, 13.933], [5.366, 3.133, 15.622], [4.374, 6.902, 16.439], [9.293, 1.993, 15.754], [9.035, 5.518, 16.103], [3.234, 1.628, 20.031], [6.582, 1.514, 16.455], [3.047, 8.699, 16.217], [4.784, 10.408, 16.302], [2.022, 2.952, 12.971], [7.652, 4.014, 11.81], [1.378, 2.933, 14.997], [0.002, 7.514, 17.463], [4.197, 6.302, 12.109], [1.294, 9.941, 14.498]]}, "structure_after_r2SCAN": {"cell_angstrom": [10.5, 10.5, 29.0], "elements": "Si O Si Si Si O O O O Si O O Si O O O O O Si O O Si O O Si Si O Si O Si O O O O Si O O Si O Si O O O Si Si O Si Si Si O Si O O O Si O O O O O O O O Si O O O O O Si O O Hf O Hf O O O O O O Hf O O O Hf Hf O Hf O O Hf Hf Hf O O Hf O Hf O O Hf Hf Hf O Hf O O O Hf O O Hf Hf Hf O O O O O O Hf O O Hf O O O O O O O O O O Hf O O Hf Hf O O O O O O Tb Tb Rb O O O O Tb Tb Rb O O Rb Rb", "tags": "0000100111000100000111001101100111011011100001101100001110011011110010002212121222122121222221112111211221222211221221211221112222211111121111111111111111111111", "positions_angstrom": [[8.664, 9.329, 6.211], [10.185, 8.838, 6.15], [7.684, 6.596, 6.064], [7.259, 2.282, 8.49], [8.325, 9.168, 11.212], [2.057, 10.131, 6.132], [5.978, 1.662, 7.696], [0.54, 5.459, 15.64], [5.267, 1.494, 11.227], [2.057, 1.927, 9.12], [9.453, 3.037, 5.217], [3.985, 9.291, 7.607], [4.941, 5.082, 6.237], [4.628, 3.738, 9.892], [10.035, 4.465, 7.466], [1.264, 8.725, 8.196], [8.048, 9.364, 7.731], [1.68, 3.224, 8.264], [7.469, 8.053, 8.531], [2.774, 2.197, 10.584], [3.314, 7.763, 9.648], [4.256, 2.747, 11.079], [6.226, 5.941, 5.721], [8.746, 0.332, 5.601], [5.698, 4.798, 9.233], [9.699, 6.256, 15.827], [8.416, 2.32, 7.375], [0.534, 0.28, 10.844], [1.61, 4.909, 12.151], [5.539, 1.998, 6.151], [4.389, 0.881, 5.88], [8.013, 8.132, 10.027], [9.682, 5.972, 12.058], [7.32, 1.213, 9.712], [3.386, 0.126, 6.922], [0.666, 1.189, 9.497], [0.292, 4.832, 9.874], [2.026, 5.938, 6.085], [1.671, 9.604, 10.657], [6.127, 0.359, 10.503], [7.011, 3.803, 8.93], [6.88, 1.986, 5.228], [7.811, 8.13, 5.463], [4.512, 8.522, 8.909], [0.859, 4.606, 8.38], [0.706, 1.106, 12.183], [7.149, 4.99, 14.734], [1.22, 8.806, 6.574], [0.6, 5.698, 11.232], [6.095, 5.884, 10.273], [9.922, 4.499, 5.838], [8.8, 5.603, 5.442], [1.813, 5.718, 7.686], [5.887, 7.891, 8.39], [8.819, 6.853, 13.12], [4.133, 3.377, 12.541], [7.036, 10.068, 11.59], [4.932, 5.23, 7.841], [3.539, 5.602, 5.619], [1.001, 7.152, 10.567], [7.801, 1.275, 19.203], [0.9, 5.006, 5.321], [5.115, 9.766, 9.87], [1.745, 8.293, 9.703], [9.586, 10.061, 10.822], [8.618, 8.34, 12.551], [4.967, 3.49, 5.927], [1.839, 7.519, 5.832], [3.311, 1.336, 14.37], [8.409, 1.913, 5.804], [7.998, 6.759, 7.679], [3.024, 1.074, 8.165], [5.241, 4.808, 21.75], [6.353, 3.058, 21.46], [3.582, 10.053, 19.249], [9.074, 10.055, 21.262], [-0.188, 10.095, 17.532], [6.684, 1.309, 23.274], [4.933, 10.138, 17.787], [3.875, 1.305, 23.226], [9.073, 3.051, 21.258], [2.577, 10.055, 22.849], [2.088, 6.541, 17.567], [1.105, 10.054, 21.457], [6.355, 10.06, 21.46], [1.221, 8.382, 17.572], [-0.01, 1.305, 21.739], [4.9, 3.102, 17.482], [-0.009, 8.305, 21.742], [1.433, 8.306, 23.272], [1.432, 1.308, 23.265], [7.829, 3.055, 22.847], [-0.009, 4.804, 21.74], [9.042, 2.984, 19.061], [-0.197, 2.767, 17.488], [7.276, 6.401, 18.001], [5.242, 8.309, 21.748], [2.401, 2.58, 17.424], [8.957, 6.767, 19.12], [7.448, 3.362, 17.883], [3.825, 10.058, 21.266], [3.323, 6.436, 19.221], [1.328, 3.729, 16.137], [7.828, 10.057, 22.849], [6.686, 4.806, 23.276], [1.061, 1.201, 18.1], [9.127, 1.306, 23.218], [3.876, 4.806, 23.224], [1.104, 6.555, 21.458], [5.239, 1.308, 21.749], [7.705, 8.376, 19.394], [6.97, 3.524, 14.131], [2.578, 6.554, 22.85], [2.575, 3.055, 22.849], [8.834, 10.012, 19.03], [9.072, 6.554, 21.258], [3.875, 8.305, 23.222], [5.102, 4.716, 19.601], [1.432, 4.805, 23.27], [3.02, 4.348, 15.223], [2.377, -0.276, 17.488], [7.831, 6.555, 22.85], [6.685, 8.311, 23.275], [-0.256, 1.278, 19.634], [3.569, 3.032, 19.134], [5.152, 8.254, 15.978], [3.824, 6.556, 21.265], [9.127, 4.803, 23.215], [3.824, 3.055, 21.266], [1.104, 3.057, 21.453], [9.127, 8.3, 23.218], [4.664, 6.421, 17.731], [-0.219, 8.283, 19.504], [4.968, 8.324, 19.576], [2.414, 8.368, 19.253], [6.135, 8.317, 17.868], [-0.818, 4.87, 19.482], [6.353, 6.559, 21.465], [6.216, 1.32, 17.878], [6.025, 4.822, 17.786], [7.403, 9.972, 17.499], [5.008, 1.379, 19.581], [2.482, 4.658, 19.389], [5.792, 5.21, 15.624], [9.572, 7.221, 14.51], [7.435, 6.065, 13.483], [4.8, 2.911, 14.903], [3.517, 6.589, 15.868], [8.583, 1.623, 15.309], [8.432, 5.224, 15.73], [2.43, 1.272, 19.59], [5.776, 1.194, 15.879], [2.208, 8.405, 15.716], [3.972, 10.158, 15.764], [1.98, 2.691, 13.075], [7.99, 3.75, 11.556], [0.65, 2.597, 14.774], [-0.682, 7.18, 17.164], [4.256, 6.207, 12.106], [0.395, 9.763, 14.208]]}, "notes_on_the_results": {"known_limit": "Where our DFT code holds a lanthanide's 4f shell in the core, it uses pslibrary's PAW files with an added f projector. That projector was set by agreement with VASP, so a repeat in VASP isn't wholly independent. "}, "run_times": ["melt and quench of 2 cells with the learned potential PET-MAD, 64 runs (160 atoms): 2,003 to 4,885 s each on 4 vCPUs (AMD EPYC, Intel Xeon).", "r²SCAN relaxation in our DFT code, 125 runs (160 atoms): 117 to 984 s each on 16 vCPUs (AMD EPYC, Intel Xeon).", "HSE06 single point in our DFT code, 4 runs (160 atoms): 508 to 634 s each on 16 vCPUs (AMD EPYC)."]}